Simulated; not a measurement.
{"formula": "BiVO2(SeO3)2", "space_group": "P2_1/c", "property": "relaxed structure and ground state", "method": {"name": "rVV10", "program": "VASP 6.6.1", "in_general": "The crystal is relaxed with density functional theory in VASP, a plane-wave PAW code, using rVV10, a nonlocal van der Waals functional, with spin. DFT starts from a learned potential's guess (PET-MAD or PET-OMat) where that lies near the starting structure, and from the starting structure too where the guess goes far. A few collinear magnetic orders are tried wherever a moment survives, and the relaxation keeps the starting symmetry unless such an order lowers it. All this is at 0 K, for perfectly ordered crystals, without zero-point energy, spin–orbit coupling or a Hubbard U. VASP gives the energies, forces and stresses, and our own optimiser moves the atoms and the cell, with the stress corrected for the finite cutoff.", "caveats": ["Spin–orbit coupling, which is left out, may narrow this gap. In our tests on 266 insulators with bismuth, pooled over methods from PBE and r²SCAN to hybrids and G₀W₀, it took 0.45 eV off the gap in the median, and up to 1.7."]}, "values": {"volume_Å3_per_atom": 14.14, "density_g_per_cm3": 5.34, "formation_energy_eV_per_atom": -1.463, "band_gap_eV": 2.14, "least_direct_gap_eV": 2.32, "magnetic_order": "none"}, "structure": {"cell": {"a": 6.856, "b": 7.223, "c": 27.416, "beta": 90.4}, "sites": [["Bi", "4e", 0.0738, 0.2328, 0.287], ["Bi", "4e", 0.3762, 0.7295, 0.3171], ["V", "4e", 0.3604, 0.0375, 0.5552], ["V", "4e", 0.386, 0.5196, 0.5577], ["Se", "4e", 0.0315, 0.2501, 0.4259], ["Se", "4e", 0.1133, 0.2326, 0.1678], ["Se", "4e", 0.2065, 0.7478, 0.9557], ["Se", "4e", 0.4516, 0.7343, 0.1788], ["O", "4e", 0.0192, 0.594, 0.8015], ["O", "4e", 0.0304, 0.562, 0.3034], ["O", "4e", 0.0433, 0.7352, 0.1338], ["O", "4e", 0.0953, 0.5604, 0.0484], ["O", "4e", 0.1008, 0.555, 0.5531], ["O", "4e", 0.1956, 0.7459, 0.3939], ["O", "4e", 0.3, 0.2467, 0.0356], ["O", "4e", 0.3065, 0.2229, 0.21], ["O", "4e", 0.2971, 0.7304, 0.2296], ["O", "4e", 0.3624, 0.5579, 0.4701], ["O", "4e", 0.3661, 0.5541, 0.9669], ["O", "4e", 0.3759, 0.0609, 0.3079], ["O", "4e", 0.376, 0.0954, 0.8047], ["O", "4e", 0.3892, 0.0674, 0.6144], ["O", "4e", 0.4169, 0.0457, 0.1152], ["O", "4e", 0.4287, 0.7509, 0.5587]], "relaxed_in": "rVV10", "starting_structure": "a measured one from the Crystallography Open Database", "before_relaxation": {"space_group": "P2_1/c", "cell": {"a": 6.782, "b": 7.176, "c": 27.047, "beta": 90.3}, "sites": [["Bi", "4e", 0.0743, 0.2338, 0.289], ["Bi", "4e", 0.3823, 0.7316, 0.3182], ["V", "4e", 0.3599, 0.0396, 0.5529], ["V", "4e", 0.387, 0.5223, 0.5569], ["Se", "4e", 0.0298, 0.249, 0.4252], ["Se", "4e", 0.1079, 0.2353, 0.1683], ["Se", "4e", 0.2087, 0.7496, 0.9566], ["Se", "4e", 0.4562, 0.7366, 0.1801], ["O", "4e", 0.0179, 0.5936, 0.8022], ["O", "4e", 0.0274, 0.5639, 0.3044], ["O", "4e", 0.0385, 0.7354, 0.1347], ["O", "4e", 0.0947, 0.5642, 0.0505], ["O", "4e", 0.1004, 0.5615, 0.5552], ["O", "4e", 0.209, 0.747, 0.3954], ["O", "4e", 0.2946, 0.2479, 0.0342], ["O", "4e", 0.3042, 0.2288, 0.2076], ["O", "4e", 0.3075, 0.7336, 0.2304], ["O", "4e", 0.3613, 0.5626, 0.4719], ["O", "4e", 0.3646, 0.5622, 0.9705], ["O", "4e", 0.3732, 0.0655, 0.3074], ["O", "4e", 0.3741, 0.0946, 0.8054], ["O", "4e", 0.3984, 0.0696, 0.612], ["O", "4e", 0.4186, 0.0487, 0.114], ["O", "4e", 0.4385, 0.7485, 0.5601]]}}, "measured": ["The calculation began from the structure of COD 4315916 (Li et al., Inorganic Chemistry, 2010, doi:10.1021/ic100462r)."], "notes_on_the_results": {"notes": ["Relaxed BiVO₂(SeO₃)₂: space group P2_1/c, 96 atoms in the primitive cell, 14.14 Å³ per atom, 5.34 g/cm³", "Neighbours: Bi1 and Bi2 have 9 O at 2.30 to 2.87 Å. V1 and V2 have 6 O (2 at 1.65 to 1.70, 3 at 1.96 to 2.12 and 1 at 2.42 to 2.51 Å, the nearest two 103 to 104° apart) [VO₆ octahedron, uneven bonds, angles 72 to 104°]. Se1, Se2, Se3 and Se4 have 3 O at 1.69 to 1.81 Å [SeO₃ trigonal pyramid]. O1 has 1 Se at 1.76 Å and 3 Bi (1 at 2.42, 1 at 2.79 and 1 at 2.80 Å). O2 has 1 Se at 1.77 Å and 3 Bi (1 at 2.44, 1 at 2.69 and 1 at 2.86 Å). O3 and O6 have 1 Se at 1.69 to 1.72 Å and 1 Bi at 2.32 to 2.45 Å (Se–O–Bi 142 to 147°). O4 and O5 have 1 Se at 1.77 Å and 1 V at 1.96 to 1.98 Å (Se–O–V 126 to 134°). O7 and O16 have 2 V (1 at 1.70 and 1 at 2.10 to 2.12 Å) (133 to 157° apart). O8 has 1 Se at 1.75 Å and 2 Bi at 2.30 and 2.66 Å. O9, O12 and O13 have 1 Se at 1.76 Å and 2 Bi at 2.37 to 2.58 Å. O10 and O11 have 1 Se at 1.80 to 1.81 Å and 2 V (1 at 1.97 to 1.98 and 1 at 2.42 to 2.51 Å). O14 and O15 have 1 V at 1.65 to 1.66 Å and 1 Bi at 2.68 to 2.87 Å (V–O–Bi 141 to 150°). The shortest V–V distance is 3.49 Å.", "The strongest bonds, judged by their lengths, form a three-dimensional network, which would be layers without the V–O bonds of 2.42 Å or more.", "DFT ends in this structure both from the starting structure and from a learned potential's guess.", "Formation energy: −1.463 eV per atom, from rhombohedral Bi (space group R-3m), bcc V (space group Im-3m), trigonal Se (space group P3_121) and O₂ molecules.", "Magnetism: no moments survive from a start with parallel spins.", "Band gap (rVV10): 2.14 eV, indirect, from the zone-boundary point k = (0.5, 0.5, 0) to Γ. The least direct gap is 2.32 eV, at a point near k = (0, 0.28, 0). Spin–orbit coupling, which is left out, may narrow this gap. In our tests on 266 insulators with bismuth, pooled over methods from PBE and r²SCAN to hybrids and G₀W₀, it took 0.45 eV off the gap in the median, and up to 1.7. Here k is in the reciprocal axes of the conventional cell."]}, "run_times": {"this_calculation": ["The learned potential PET-OMat, first guess at the structure, which DFT may not use (96 atoms): 28 s on 4 vCPUs (Intel Xeon).", "VASP, rVV10 single point, 3 runs (96 atoms): from 29 min (9 k-points, spin-polarised, light settings) to 41 min (18 k-points) on 32 vCPUs (AMD EPYC), summing to 1.7 h.", "The learned potential PET-OMat, finite-difference Hessian to precondition DFT's relaxation, 2 runs (96 atoms): 42 to 59 s each on 4 vCPUs (AMD EPYC).", "VASP, rVV10 relaxation, 2 runs (96 atoms, 9 k-points): 2.4 h (7 steps) and 2.7 h (8 steps) on 32 vCPUs (AMD EPYC).", "VASP, rVV10 single point with band energies (96 atoms, 12 k-points, bands at 61 k-points): 3.1 h on 32 vCPUs (AMD EPYC).", "Together these used 317 vCPU-hours."]}}